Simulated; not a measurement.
{"formula": "CuSeO4·5H2O", "space_group": "P-1", "property": "magnetic ordering temperature, exchange couplings and magnons", "method": {"name": "r²SCAN+U+rVV10 (U = 3 eV on Cu) fit to collinear orders' energies, with a classical Monte Carlo", "program": "The DFT code and UppASD 6.0.2", "known_error": "Our tests had too few crystals with such spins to give its error."}, "notes": ["These values belong to the calculated collinear order, which may well not be the real one, and another order would have others.", "The couplings are from the energies of collinear orders, with the relaxed crystal held. 16 runs were made, in cells of up to 84 atoms. The k-meshes have 16 to 32 points.", "Without a U, this fit gave KCuF₃ five times its measured temperature, so with spins on Cu its temperatures may be far too high.", "The model leaves out anisotropy, which can hold a collinear order against a small gain.", "The Curie–Weiss temperature is much rougher than an ordering temperature, and can have the wrong sign where couplings compete.", "A coupling's neighbours are the number of such pairs that an atom of its first site has, on average.", "With the same couplings, quantum spins S would have mean-field and Curie–Weiss temperatures (S + 1)/S times as large as these classical ones.", "With a U the couplings and magnons may still be too strong. Classical spins order too low, which can hide that in the temperature.", "An element's sites are numbered as they come in the structure.", "The remaining notes are on the crystal's structure and ground state.", "In our tests on ten oxides and oxychlorides of divalent Cu, the gap in r²SCAN with a U missed measured ones by 0.4 eV on average, and was from 1.0 too narrow to 0.4 too wide.", "r²SCAN+U+rVV10 can choose the wrong magnetic order, or give one to a crystal that really has none."], "caution": "Some of these results are doubtful; see the notes after them.", "values": {"curie_temperature_K": null, "mean_field_temperature_K": null, "curie_weiss_temperature_K": -0.33, "model_keeps_the_order": false, "magnon_bandwidth_meV": null, "mean_spins_with_what_they_induce_μB": {"Cu1": 1.0, "Cu2": 1.0}, "chief_couplings": [{"pair": "Cu1–Cu2", "distance_Å": 5.5, "neighbours": 2, "J_meV": 0.02}, {"pair": "Cu1–Cu1", "distance_Å": 6.07, "neighbours": 2, "J_meV": -0.01}, {"pair": "Cu1–Cu1", "distance_Å": 6.11, "neighbours": 2, "J_meV": 0.04}, {"pair": "Cu2–Cu2", "distance_Å": 6.11, "neighbours": 2, "J_meV": -0.17}]}, "measured": ["Measured: Curie-Weiss temperature 0.05 K (paramagnetic Cu sublattice at (1/2,1/2,0) only, NMR)."], "structure": {"cell": {"a": 6.072, "b": 6.112, "c": 10.617, "alpha": 77.07, "beta": 82.06, "gamma": 72.68}, "sites": [["Cu", "1a", 0, 0, 0], ["Cu", "1g", 0, 0.5, 0.5], ["H", "2i", 0.0803, 0.1851, 0.7045], ["H", "2i", 0.1254, 0.3038, 0.086], ["H", "2i", 0.15, 0.6367, 0.888], ["H", "2i", 0.2292, 0.6063, 0.6475], ["H", "2i", 0.2257, 0.7815, 0.5116], ["H", "2i", 0.3233, 0.1851, 0.8694], ["H", "2i", 0.3005, 0.9105, 0.3066], ["H", "2i", 0.3239, 0.1752, 0.6248], ["H", "2i", 0.3373, 0.089, 0.3805], ["H", "2i", 0.4207, 0.9022, 0.8896], ["Se", "2i", 0.3849, 0.5093, 0.2147], ["O", "2i", 0.0144, 0.7277, 0.9346], ["O", "2i", 0.1561, 0.2084, 0.6175], ["O", "2i", 0.1337, 0.6924, 0.5754], ["O", "2i", 0.2059, 0.7736, 0.1836], ["O", "2i", 0.2816, 0.0366, 0.8907], ["O", "2i", 0.332, 0.3843, 0.3651], ["O", "2i", 0.3477, 0.4639, 0.8001], ["O", "2i", 0.3703, 0.3462, 0.1135], ["O", "2i", 0.3728, 0.9209, 0.3808]], "relaxed_in": "r²SCAN+U+rVV10 (U = 3 eV on Cu)", "starting_structure": "a measured one from the Crystallography Open Database"}, "ground_state": {"method": "r²SCAN+U+rVV10", "program": "dft", "energy_above_hull_meV_per_atom": 0, "magnetic_order": "ferromagnetic", "kind_of_order_is_decided_in_this_method": false}, "notes_on_the_results": {"notes": ["They are fitted to E = −Σ J e·e over pairs of unit vectors, so a positive J favours parallel spins. There are 7 couplings, out to 7.2 Å, which take in those of longer bonds. Of the couplings, 3 are too small to tell from none, and taken as none. The fit misses the energies by 0.00 meV per spin, where those energies span 0.20 meV per spin. One of the orders lies 0.13 meV per spin below the calculated order.", "All of one atom's couplings add up to: Cu1 +0.12, Cu2 −0.29 meV.", "Cooled in UppASD, the model ends in a spiral or canted state, 0.16 meV per spin below this order. In that state the Cu1–Cu2 pairs at 5.50 Å that are parallel in this order have a mean cosine of +0.32, and the Cu2–Cu2 pairs at 6.11 Å that are parallel in this order have a mean cosine of −0.99.", "In a classical Monte Carlo (UppASD) the cooled state orders at 0.22 K, against 1.3 K in mean field. Since that state isn't the collinear order that was calculated, neither of its temperatures is given as a value. Many other orders have almost the same energy, and the order in which the simulated sample began may only be frozen in, so the Monte Carlo's figure is an upper bound.", "The remaining notes are on the crystal's structure and ground state.", "The magnetic order is undecided, since the lowest states are too close to rank with confidence."]}, "run_times": {"this_property": ["r²SCAN+U+rVV10 single point, 16 runs (spin-polarised): from 19 s (42 atoms, 32 k-points) to 41 s (84 atoms, 16 k-points) on 16 vCPUs (AMD EPYC), summing to 7.6 min.", "UppASD, classical Heisenberg Monte Carlo temperature scan with the model's ground state (2 spins and 5 couplings per cell, supercells of some thousands of spins): 40 s on 16 vCPUs (AMD EPYC).", "Together these used 2.2 vCPU-hours."]}}